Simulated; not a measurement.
{"material": "I4/mmm In(001) on I4/mmm TiH₂(112)", "family": "joints between two conductors", "design": {"substrate": "TiH2", "film": "In", "fit": 1}, "method": "One abrupt interface between two stoichiometric slabs in vacuum, at 0 K, with the film strained to the substrate. Indices are on the axes of each space group's standard setting. Each crystal was relaxed beforehand in r²SCAN+rVV10 in VASP. The learned potential PET-MAD ranked its faces and endings, and with D3 chose the arrangement, and but for magnetic metals and some other magnets set the film's thinning and inner displacements and each slab's far face, which DFT holds as they are. r²SCAN+rVV10 in our DFT code (PAW, 480 eV, dipole correction) relaxed up to 6 Å on each side of the interface, and the same atoms of each slab alone, for up to three pairs of endings. The values are those of the pair with the highest work of separation less the cost of its two cuts, which is the potential's less what the bare slabs gain in DFT.", "check_against_measurements": {"summary": "The works were compared with published values for 30 pairs. The 6 pairs of solid elements, whose values rest on estimated surface energies, were 0.27 J/m² off (root mean square), but the 24 of a metal on a carbide, nitride or boride, mostly measured as liquid drops and then raised by 28% (the median by which the solid metals' calculated surface energies exceed their liquids' measured surface tensions), were 1.3 J/m² too high on average, and their differences hardly beat predicting none (1.15 against 1.26 J/m²). The work functions of 41 faces, nearly all of elements, were 0.31 eV off, and 0.11 eV too low on average. Works between other compounds, and the distance, are unchecked. About a fifth of the library was added after this comparison: most of its magnets, ordered alloys and semimetals, every crystal of over 24 atoms, and those with Pr, Nd or a noble gas.", "properties": {"work of separation": {"bar": "missed, with an error in a change of 1.18 J/m², against a bar of 0.45 and 1.44 for predicting no change", "least_change_taken_as_resolved": "1.45 J/m²"}, "contact potential": {"bar": "missed, with an error in a change of 0.41 eV, against a bar of 0.30 and 0.82 for predicting no change", "least_change_taken_as_resolved": "0.45 eV"}}}, "warnings": ["Nothing tests how far the two crystals would react in time, or whether this interface could be grown. Other faces, endings or oxygen contents can give very different values."], "caution": "Some of these results are doubtful; see the notes after them.", "substrate": {"formula": "TiH2", "space_group": "I4/mmm", "face": "(112)", "cells_in_the_ending": 1, "outer_planes_before_relaxing": "TiH₂, TiH₂ at 1.5 Å", "on_the_relaxed_bare_face": "each element's outermost atom lies at a depth of 0.0 Å for H and 0.4 Å for Ti", "bare_work_function_eV": 3.32}, "film": {"formula": "In", "space_group": "I4/mmm", "face": "(001)", "cells_in_the_ending": 1, "outer_planes_before_relaxing": "In, In at 2.4 Å", "note": "The lattice lengths are the unstrained crystal's, and the bare levels the strained film's.", "bare_work_function_eV": 4.04}, "fit": "4 cells of In(001) on 3 of TiH₂(112), with [110] along [1-10], in 41.6 Å² and 83 atoms; the film is strained by −1.4% and −3.4% in the plane and +5.4% along its normal", "values": {"work_of_separation_J_per_m2": 1.44, "shortest_distance_across_A": 2.33, "contact_potential_eV": 0.72}, "standard_errors": {}, "definitions": {"work_of_separation_J_per_m2": "The energy to part the interface into two relaxed slabs, with the film still strained.", "shortest_distance_across_A": "The shortest distance between an atom of the substrate and one of the film.", "contact_potential_eV": "The film's work function less the substrate's, on the bare faces that join."}, "search": ["the learned potential PET-MAD, with D3's dispersion, relaxed 32 placings, and has a work of separation of 1.27 J/m² for this one", "TiH₂ ends, before relaxing and in one cell of its face, in TiH₂, TiH₂ at 1.5 Å"], "other_endings": [], "bonding": "shortest distance across 2.33 Å (In–H, the film's atom first); contacts within 1.17 times their covalent radii and 0.7 Å of both atoms' shortest: In–Ti 12.0 per nm² at 2.84–3.08 Å", "structure": {"cell_A": [[0.0, 4.517, 0.0], [-9.219, 0.0, 0.0], [0.0, 0.0, 34.56]], "symbols": "Ti H H Ti H H Ti H H Ti H H Ti H H Ti H H Ti H H Ti H H Ti H H Ti H H Ti H H Ti H H Ti H H Ti H H Ti H H Ti H H Ti H H Ti H H Ti H H Ti H H Ti H H In In In In In In In In In In In In In In In In In In In In", "substrate_atoms": 63, "positions_from_the_learned_potential_A": [[-5.62, 4.52, 7.03], [-4.08, 1.08, 6.61], [-4.08, 3.43, 6.61], [-4.11, 2.26, 8.17], [-5.64, 3.31, 8.33], [-5.64, 1.2, 8.33], [-5.69, 4.52, 9.78], [-4.15, 1.14, 9.75], [-4.15, 3.37, 9.75], [-4.24, 2.26, 11.28], [-5.78, 3.39, 11.28], [-5.78, 1.13, 11.28], [-5.82, 0.0, 12.79], [-4.29, 1.14, 12.83], [-4.29, 3.38, 12.83], [-4.3, 2.26, 14.39], [-5.84, 3.37, 14.31], [-5.84, 1.14, 14.31], [-5.85, 4.51, 15.78], [-4.33, 1.11, 15.9], [-4.33, 3.4, 15.9], [-2.54, 4.52, 7.03], [-1.01, 1.08, 6.61], [-1.01, 3.43, 6.61], [-1.03, 2.26, 8.17], [-2.57, 3.31, 8.33], [-2.57, 1.2, 8.33], [-2.61, 4.52, 9.78], [-1.08, 1.14, 9.75], [-1.08, 3.37, 9.75], [-1.17, 2.26, 11.28], [-2.7, 3.39, 11.28], [-2.7, 1.13, 11.28], [-2.77, 0.0, 12.81], [-1.24, 1.13, 12.81], [-1.24, 3.39, 12.81], [-1.29, 2.26, 14.35], [-2.79, 3.41, 14.38], [-2.79, 1.1, 14.38], [-2.78, 4.52, 15.94], [-1.21, 1.1, 15.85], [-1.21, 3.42, 15.85], [-8.69, 4.52, 7.03], [-7.16, 1.08, 6.61], [-7.15, 3.43, 6.61], [-7.18, 2.26, 8.17], [-8.71, 3.31, 8.33], [-8.71, 1.2, 8.33], [-8.76, 4.52, 9.78], [-7.22, 1.14, 9.75], [-7.23, 3.37, 9.75], [-7.31, 2.26, 11.28], [-8.85, 3.39, 11.28], [-8.85, 1.13, 11.28], [-8.92, 4.52, 12.77], [-7.36, 1.12, 12.79], [-7.36, 3.4, 12.79], [-7.37, 2.26, 14.33], [-8.94, 3.32, 14.23], [-8.94, 1.19, 14.23], [-8.93, 4.52, 15.59], [-7.41, 1.1, 15.83], [-7.42, 3.41, 15.83], [-4.62, 0.03, 27.95], [-4.61, 2.29, 25.5], [-4.61, 0.03, 23.06], [-4.57, 2.28, 20.63], [-4.65, 4.51, 18.44], [-0.01, 0.03, 27.95], [-0.01, 2.29, 25.5], [-0.0, 0.03, 23.06], [-9.17, 2.28, 20.48], [-0.16, 0.01, 18.39], [-6.92, 2.29, 27.95], [-6.92, 0.03, 25.5], [-6.92, 2.29, 23.06], [-6.92, 0.02, 20.66], [-6.87, 2.24, 17.96], [-2.31, 2.29, 27.95], [-2.31, 0.03, 25.5], [-2.31, 2.29, 23.06], [-2.27, 0.03, 20.68], [-2.5, 2.26, 17.98]], "relaxed_positions_A": [[-5.62, 4.52, 7.03], [-4.08, 1.08, 6.61], [-4.08, 3.43, 6.61], [-4.11, 2.26, 8.17], [-5.64, 3.31, 8.33], [-5.64, 1.2, 8.33], [-5.69, 4.52, 9.78], [-4.15, 1.14, 9.75], [-4.15, 3.37, 9.75], [-4.24, 2.26, 11.28], [-5.78, 3.39, 11.28], [-5.78, 1.13, 11.28], [-5.82, -0.0, 12.8], [-4.28, 1.14, 12.85], [-4.28, 3.37, 12.85], [-4.3, 2.26, 14.44], [-5.84, 3.38, 14.36], [-5.84, 1.14, 14.36], [-5.84, 4.52, 15.86], [-4.33, 1.13, 15.96], [-4.33, 3.38, 15.96], [-2.54, 4.52, 7.03], [-1.01, 1.08, 6.61], [-1.01, 3.43, 6.61], [-1.03, 2.26, 8.17], [-2.57, 3.31, 8.33], [-2.57, 1.2, 8.33], [-2.61, 4.52, 9.78], [-1.08, 1.14, 9.75], [-1.08, 3.37, 9.75], [-1.17, 2.26, 11.28], [-2.7, 3.39, 11.28], [-2.7, 1.13, 11.28], [-2.77, 0.0, 12.82], [-1.23, 1.14, 12.83], [-1.23, 3.38, 12.83], [-1.29, 2.26, 14.42], [-2.79, 3.41, 14.43], [-2.79, 1.11, 14.43], [-2.8, 4.52, 16.06], [-1.23, 1.12, 15.92], [-1.23, 3.4, 15.92], [-8.69, 4.52, 7.03], [-7.16, 1.08, 6.61], [-7.15, 3.43, 6.61], [-7.18, 2.26, 8.17], [-8.71, 3.31, 8.33], [-8.71, 1.2, 8.33], [-8.76, 4.52, 9.78], [-7.22, 1.14, 9.75], [-7.23, 3.37, 9.75], [-7.31, 2.26, 11.28], [-8.85, 3.39, 11.28], [-8.85, 1.13, 11.28], [-8.92, 4.52, 12.78], [-7.36, 1.13, 12.82], [-7.36, 3.39, 12.82], [-7.38, 2.26, 14.38], [-8.94, 3.34, 14.31], [-8.94, 1.17, 14.31], [-8.95, 4.52, 15.72], [-7.41, 1.09, 15.87], [-7.41, 3.43, 15.86], [-4.67, 0.01, 27.98], [-4.67, 2.27, 25.54], [-4.67, 0.01, 23.1], [-4.64, 2.27, 20.71], [-4.67, 4.52, 18.5], [-0.06, 0.01, 27.98], [-0.06, 2.27, 25.54], [-0.06, 0.01, 23.1], [-9.24, 2.27, 20.66], [-0.16, 0.01, 18.53], [-6.97, 2.27, 27.98], [-6.97, 0.01, 25.54], [-6.97, 2.27, 23.1], [-6.95, 0.01, 20.7], [-7.02, 2.26, 17.84], [-2.36, 2.27, 27.98], [-2.36, 0.01, 25.54], [-2.36, 2.27, 23.1], [-2.35, 0.01, 20.76], [-2.44, 2.26, 18.03]], "largest_force_eV_per_A": 0.023}, "notes_on_the_results": {"warnings": ["The calculated cell of In differs in shape from its measured one by over 5%, so the fit and the strains may not be the real crystal's."]}, "run_times": ["structure search with the learned potential PET-MAD and D3 (83 atoms): 124 s on 16 vCPUs (AMD EPYC).", "r²SCAN+rVV10 relaxation of a slab in our DFT code, 3 runs (20 to 83 atoms): 14 to 65 s each on 16 vCPUs (AMD EPYC).", "r²SCAN+rVV10 single point of a slab in our DFT code, 3 runs (20 to 83 atoms): 27 to 78 s each on 16 vCPUs (AMD EPYC, Intel Xeon)."]}